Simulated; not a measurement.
{"formula": "BaLa5Se6", "space_group": "C2/m", "property": "optical response and colour of a metal", "method": {"name": "r²SCAN+rVV10", "program": "dft", "known_error": "In our tests on 21 metals, its reflectance near 633 nm missed the measured one by 4 percentage points in the median, but by 19 to 28 in copper, TiN and AuAl₂, and in an earlier test by 38 in VN."}, "notes": ["The spectrum is that of independent particles, without local fields or spin–orbit coupling. The free electrons' damping isn't calculated, but taken as 0.1 eV. The transitions between bands are smeared by 0.1 eV, and their lifetimes, which would smooth peaks and dips, are left out.", "A reflectance is a flat surface's at normal incidence, and the colour is that of its mirror reflection in daylight. They and ε are means over polarisations. The film is free-standing and has that mean ε, and the sunlight is AM1.5G. The sphere is far smaller than the wavelength, and a value for a range is a mean over photon energy. The dip is the lowest clear local minimum from 390 to 750 nm, and its place is only rough.", "r²SCAN+rVV10 misplaces the f levels of La, so the transitions from or to them are unreliable.", "The lowest plasmon is taken as the first energy at which ε₁ rises through zero with an ε₂ under 2, or under 5 if that zero is sharp. The strongest peak of energy loss can lie far higher. Over 8 eV ε₁ often grazes zero, so the plasmon can be many eV wide, and another zero could have counted. Its energy hasn't been tested against measurement."], "values": {"unscreened_plasma_energy_of_free_electrons_eV": 4.34, "least_unscreened_plasma_energy_over_polarisations_eV": 4.14, "polarisation_of_plasmon_and_onset": "none, as they are those of the mean ε", "lowest_plasmon_eV": 11.05, "interband_onset_eV": null, "reflectance_percent": {"450 nm": 8, "550 nm": 26, "633 nm": 23, "650 nm": 24}, "permittivity_at_633_nm": {"ε1": 0.31, "ε2": 3.2}, "dip_in_reflectance": {"wavelength_nm": 430, "reflectance_percent": 7}, "interband_ε2": {"0.5 eV": 9.8, "0.75 eV": 3.5, "1 eV": 2.1, "1.25 eV": 1.5, "1.5 eV": 1.8, "2 eV": 3.2, "3 eV": 0.99, "5 eV": 8.1}, "colour_CIELAB": {"L*": 56, "a*": -9, "b*": 32, "C*": 34}, "sunlight_absorbed_by_an_opaque_piece_percent": 49, "daylight_through_a_10_nm_film_percent": 71, "width_of_hyperbolic_range_eV": 0.0, "absorption_of_a_small_sphere_in_water_um2_per_um3": {"400 to 700 nm": 24, "700 to 1350 nm": 28}, "mean_interband_ε2_from_800_to_2500_nm": 2.9}, "structure": {"cell": {"a": 7.538, "b": 13.067, "c": 7.524, "beta": 109.57}, "sites": [["Ba", "2a", 0, 0, 0], ["La", "2d", 0, 0.5, 0.5], ["La", "4g", 0, 0.3329, 0], ["La", "4h", 0, 0.1625, 0.5], ["Se", "4i", 0.259, 0, 0.7474], ["Se", "8j", 0.2422, 0.3285, 0.7419]], "relaxed_in": "r²SCAN+rVV10", "starting_structure": "a calculated one from the Alexandria database"}, "ground_state": {"method": "r²SCAN+rVV10", "program": "dft", "energy_above_hull_meV_per_atom": 28, "magnetic_order": "none"}, "notes_on_the_results": {"notes": ["The free electrons' plasma energy is 4.34 eV (4.6 at 51° from c, 4.3 along b and 4.1 at 31° from a). The mean ε₁ first rises through zero at 1.91 eV, but with an ε₂ of 2.9 that is too damped to count as a plasmon. With such a loss a zero counts only if its width is under a fifth of its energy, and this one's width is 0.85 eV. The lowest zero that is sharp, or has little loss, is the plasmon at 11.05 eV.", "Up to 8 eV, the mean ε₂ of the transitions between bands has local peaks of 3.7 at 2.2 eV and 8.2 at 5.5 eV. It is already over 1 at 0.3 eV, the lowest energy that is looked at, so no onset is given. But it falls under 1 higher up. Counting only energies below 5 eV, it stays there longest from 3.00 eV, and that stretch ends at 3.40 eV. A clear window, in which it stays under 1 just above the plasmon, is looked for only where the plasmon lies under 5 eV.", "Between 0.5 and 5 eV, a small sphere of it in water absorbs with its most prominent peak at 1.60 eV, where its cross-section for each volume is 73 μm² per μm³ and ε is −3.4 + 2.3i. The sphere's plasmon needs ε₁ near −3.5 and a small ε₂.", "From 2.20 eV to 2.40 eV, ε₁ is negative for one polarisation and positive for another. But to count as hyperbolic it has to be larger in size than ε₂ in both, and no such range is 0.05 eV wide. Within that stretch it comes nearest at 2.32 eV, where ε is −0.11 + 3.3i at 50° from a and 0.21 + 3.1i at 30° from c."]}, "run_times": {"this_property": ["r²SCAN+rVV10 single point with independent-particle optics (12 atoms, 192 k-points, 48-point k-mesh for the optics, 244 bands, k·p interpolation between the k-points): 93 s on 16 vCPUs (AMD EPYC)."]}}